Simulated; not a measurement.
{"formula": "Ba2DyBiO6", "space_group": "Fm-3m", "property": "phonon spectrum", "method": {"name": "harmonic phonons by finite displacements in r²SCAN", "program": "Our DFT code for the forces and phonopy 4.13 for the interpolation, with our own scripts for the force constants and sums", "known_error": "In our tests of r²SCAN, 11 of 136 crystals with a measured structure had an imaginary mode, and in 7 crystals whose lowest mode was at 20i to 73i cm⁻¹, VASP's lay within 9 cm⁻¹ of it."}, "notes": ["The force constants are from frozen waves at 6 distinct wavevectors, on a superlattice that is at least 17 Å across.", "The LO–TO splitting is from Born charges and ε∞ found by perturbation theory in our DFT code with r²SCAN.", "The zone's boundary is listed only where a wave doubles the cell.", "The dispersion's lines are in the reciprocal axes of the conventional cell, and run from Γ up to the wave that doubles the primitive cell. A point with * is interpolated, which is least sure for the lowest branches, and can make a real mode imaginary. At ζ = 0 the longitudinal modes have their shift for that direction.", "A negative frequency is an imaginary one.", "The vibrations are calculated without spin–orbit coupling, which can shift them with such heavy atoms.", "Our tests of these vibrations against measurement had no crystal with a partly filled 4f shell in the core.", "The remaining notes are on the crystal's structure and ground state.", "A real form can lie above another if it is made at high pressure or temperature. DFT can also misrank two forms, as r²SCAN puts rutile above anatase, and hcp Co above bcc.", "Dy is calculated as trivalent, with its 4f electrons held in the core, so their moment and levels are left out. Its PAW file is pslibrary's, regenerated with an added f projector that was set by agreement with VASP.", "The gap in r²SCAN is usually too narrow, but the 4f levels that are left out, above all Pr's and Tb's, can really lie inside a wide gap, and make the real one narrower still.", "The ground state's values with spin–orbit coupling are our DFT code's without it, plus the changes that VASP finds in r²SCAN, since our DFT code can't add it with our PAW files that hold 4f electrons in the core."], "caution": "Some of these results are doubtful; see the notes after them.", "values": {"has_imaginary_modes": true, "most_imaginary_frequency_cm-1": -103, "most_imaginary_at": "Γ", "highest_frequency_cm-1": 723, "optical_frequencies_at_gamma_cm-1": [-103, -103, -103, 79, 79, 79, 83, 83, 83, 179, 179, 179, 180, 180, 180, 241, 241, 241, 323, 323, 323, 563, 563, 577, 577, 577, 723], "frequencies_at_zone_boundary_cm-1": {"X": [-72, 66, 66, 67, 67, 67, 87, 87, 112, 122, 164, 164, 166, 182, 182, 208, 208, 214, 263, 263, 282, 282, 364, 371, 565, 573, 575, 575, 682, 718], "L": [66, 66, 69, 70, 70, 81, 82, 90, 90, 110, 110, 142, 154, 164, 171, 171, 218, 218, 271, 271, 291, 291, 356, 359, 531, 531, 594, 594, 688, 717]}, "dispersion_cm-1": {"(ζ, 0, 0)": {"ζ = 0": [-103, -103, -103, 0, 0, 0, 79, 79, 83, 83, 83, 115, 179, 179, 180, 180, 180, 206, 241, 241, 323, 323, 323, 351, 563, 563, 577, 577, 673, 723], "ζ = 1/2": [-89, 45, 45, 70, 70, 76, 80, 80, 87, 87, 93, 140, 166, 182, 182, 195, 195, 199, 248, 248, 309, 309, 345, 360, 562, 564, 576, 576, 677, 720], "ζ = 1": [-72, 66, 66, 67, 67, 67, 87, 87, 112, 122, 164, 164, 166, 182, 182, 208, 208, 214, 263, 263, 282, 282, 364, 371, 565, 573, 575, 575, 682, 718]}, "(ζ, ζ, 0)": {"ζ = 0": [-103, -103, -103, 0, 0, 0, 79, 79, 83, 83, 83, 115, 179, 179, 180, 180, 180, 206, 241, 241, 323, 323, 323, 351, 563, 563, 577, 577, 673, 723], "ζ = 1/2": [58, 62, 64, 69, 75, 79, 85, 92, 92, 101, 111, 137, 155, 168, 184, 185, 208, 236, 252, 255, 294, 301, 354, 363, 531, 565, 575, 594, 685, 718], "ζ = 1": [-72, 66, 66, 67, 67, 67, 87, 87, 112, 122, 164, 164, 166, 182, 182, 208, 208, 214, 263, 263, 282, 282, 364, 371, 565, 573, 575, 575, 682, 718]}, "(ζ, ζ, ζ)": {"ζ = 0": [-103, -103, -103, 0, 0, 0, 79, 79, 83, 83, 83, 115, 179, 179, 180, 180, 180, 206, 241, 241, 323, 323, 323, 351, 563, 563, 577, 577, 673, 723], "ζ = 1/4*": [-67, -32, -32, 47, 47, 76, 79, 79, 84, 92, 92, 110, 167, 176, 176, 196, 205, 205, 246, 246, 314, 314, 337, 358, 548, 548, 586, 586, 679, 720], "ζ = 1/2": [66, 66, 69, 70, 70, 81, 82, 90, 90, 110, 110, 142, 154, 164, 171, 171, 218, 218, 271, 271, 291, 291, 356, 359, 531, 531, 594, 594, 688, 717]}}, "density_of_states": {"bin_width_cm-1": 40, "percent_of_modes": [1, 17, 14, 8, 10, 7, 7, 6, 3, 4, 0, 0, 0, 5, 9, 0, 1, 6, 0], "percent_imaginary": 2.2}, "mean_frequency_cm-1": null, "zero_point_energy_meV_per_atom": null, "vibrational_entropy_J_per_K_mol_atoms": null, "isochoric_heat_capacity_J_per_K_mol_atoms": null}, "structure": {"cell": {"a": 8.605}, "sites": [["Ba", "8c", 0.25, 0.25, 0.25], ["Dy", "4a", 0, 0, 0], ["Bi", "4b", 0.5, 0.5, 0.5], ["O", "24e", 0.2571, 0, 0]], "relaxed_in": "r²SCAN", "starting_structure": "a measured one from the Crystallography Open Database"}, "ground_state": {"method": "r²SCAN", "program": "our DFT code", "energy_above_hull_meV_per_atom": 6, "magnetic_order_without_4f_moments": "none"}, "notes_on_the_results": {"notes": ["There are imaginary modes at 3 of the 6 wavevectors that were calculated. The lowest calculated mode is 103i cm⁻¹ at Γ. It has 100% of its kinetic energy on O. O moves furthest. So the crystal would distort at 0 K, unless zero-point motion prevents it. Heat can make such a structure stable, which harmonic phonons can't show.", "The optical frequencies at Γ are without the shift of the longitudinal modes, which takes none above the highest.", "The sums over the modes don't count as values, since they need every mode to be real. With every imaginary mode, which is 2.2% of all, taken as a real one of the same size, the sums over the zone give a mean frequency of 255 cm⁻¹, a zero-point energy of 47.5 meV per atom, and at 298 K an entropy of 29.8 and a heat capacity of 21.2 J/(K·mol of atoms). The lowest gap in the spectrum runs from 371 to 531 cm⁻¹.", "The remaining notes are on the crystal's structure and ground state.", "The crystal lies 6 meV per atom above another structure of this formula, one built by analogy with a form of Ba₂TbBiO₆, in space group C2/m."]}, "run_times": {"this_property": ["Our DFT code, r²SCAN single point, 5 runs (10 atoms, 128 k-points): 8 to 21 s each on 4 vCPUs (AMD EPYC), summing to 87 s.", "Our DFT code, r²SCAN single point, 20 runs: from 9 s (20 atoms, 64 k-points) to 47 s (40 atoms, 32 k-points) on 16 vCPUs, summing to 7.2 min.", "Our DFT code, r²SCAN DFPT permittivity and Born charges with their ground state (10 atoms, 5×5×5 k-mesh, 6×6×6 k-mesh for the field's response in a reduced basis, 10×10×10 k-mesh for the sum of the electric susceptibility): 2.1 min on 4 vCPUs (AMD EPYC).", "phonopy, phonon spectrum and thermal properties from given force constants (10 atoms): 3 s on 4 vCPUs (AMD EPYC).", "phonopy, phonon density of states from given force constants (10 atoms): 3 s on 4 vCPUs (AMD EPYC).", "phonopy, phonon dispersion from given force constants (10 atoms): 2 s on 4 vCPUs (AMD EPYC).", "Together these used 2.2 vCPU-hours."]}}